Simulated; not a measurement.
{"series": "Core levels after adsorption of AlCl3 on metals with adsorbed O", "what_changes": "the metal, with its usual cover of O", "about": "These values are gathered from the members' own records, and the series may have further members that aren't given here. A pair of members is compared in the methods that have both. The methods disagree on it if two put it in opposite orders, each by more than any stated margin, and it's otherwise too close to tell if one is within that margin. Signs are counted likewise. A percentage is null where the mean size is within the margin. Agreement between methods doesn't show that they're right.", "quantities": [{"quantity": "Al 2p3/2 binding energy from the Fermi level, in eV", "methods_and_checks": ["Plane-wave PAW DFT in VASP 6.6.1, as the difference of total energies with and without a core hole, corrected on a surface for the hole's periodic images. Each functional takes the same structure, which r²SCAN+rVV10 in our DFT code relaxed, mostly from a learned potential's proposal. Each element's binding energies are tied to one measured line, so the functionals' agreement on their size shows little, and it's their changes between members that test them. The runs have a frozen core, and on our test molecules r²SCAN's 2p shifts of Al, Si, P and S were on average 6 to 7% larger than all-electron PySCF's, by up to 0.6 eV, and some metals' were off by as large a share or more. A small shift whose initial- and final-state parts nearly cancel can be off by a larger one. A member with unlike atoms of an element gives the sort that its note names. Unless the quantity names an element, that atom can be of another element from one member to the next, as the one that binds comes first. Outside metals each face has its own zero, its vacuum level, so a change of binding energy between faces includes that of their potentials, and spectra wouldn't show it as it stands. Members can differ in their site and coverage, and their own records have the known errors."], "members": [{"member": "Mo(110), with half a layer of O in threefold hollows (2×1)", "note": "2p3/2 of Al in AlCl3, bonded to 3 Cl, and to O of the surface; its sort is unchecked against measurements", "r²SCAN": 75.11, "RPBE": 74.98, "PBEsol": 74.82}, {"member": "Ru(0001), with a quarter layer of O in hcp hollows (2×2)", "note": "2p3/2 of Al in AlCl3, bonded to 3 Cl, and to O of the surface; its sort is unchecked against measurements", "r²SCAN": 74.42, "RPBE": 74.34, "PBEsol": 74.17}, {"member": "Ir(111), with a quarter layer of O in fcc hollows (2×2)", "note": "2p3/2 of Al in AlCl3, bonded to 3 Cl, and to O of the surface; its sort is unchecked against measurements", "r²SCAN": 74.09, "RPBE": 74.07, "PBEsol": 73.9}], "agreement": {"margin": 0.1, "all methods": {"on_each_member's_sign": {"agree": 3, "disagree": 0}, "on_each_pair's_order": {"agree": 3, "disagree": 0}}, "RPBE against r²SCAN": {"on_each_member's_sign": {"agree": 3, "disagree": 0}, "on_each_pair's_order": {"agree": 3, "disagree": 0}, "mean_difference": -0.0767, "mean_absolute_difference_as_percent_of_the_mean_size": 0.1, "mean_absolute_difference_in_changes_between_members_as_percent_of_their_mean_size": 10.8}, "PBEsol against r²SCAN": {"on_each_member's_sign": {"agree": 3, "disagree": 0}, "on_each_pair's_order": {"agree": 3, "disagree": 0}, "mean_difference": -0.243, "mean_absolute_difference_as_percent_of_the_mean_size": 0.3, "mean_absolute_difference_in_changes_between_members_as_percent_of_their_mean_size": 9.8}}}, {"quantity": "shift from free AlCl3's Al bonded to 3 Cl, in eV", "methods_and_checks": ["Plane-wave PAW DFT in VASP 6.6.1, as the difference of total energies with and without a core hole, corrected on a surface for the hole's periodic images. Each functional takes the same structure, which r²SCAN+rVV10 in our DFT code relaxed, mostly from a learned potential's proposal. Each element's binding energies are tied to one measured line, so the functionals' agreement on their size shows little, and it's their changes between members that test them. The runs have a frozen core, and on our test molecules r²SCAN's 2p shifts of Al, Si, P and S were on average 6 to 7% larger than all-electron PySCF's, by up to 0.6 eV, and some metals' were off by as large a share or more. A small shift whose initial- and final-state parts nearly cancel can be off by a larger one. A member with unlike atoms of an element gives the sort that its note names. Unless the quantity names an element, that atom can be of another element from one member to the next, as the one that binds comes first. Outside metals each face has its own zero, its vacuum level, so a change of binding energy between faces includes that of their potentials, and spectra wouldn't show it as it stands. Members can differ in their site and coverage, and their own records have the known errors."], "members": [{"member": "Mo(110), with half a layer of O in threefold hollows (2×1)", "note": "2p3/2 of Al in AlCl3, bonded to 3 Cl, and to O of the surface; counted from free AlCl3's Al bonded to 3 Cl; its sort is unchecked against measurements", "r²SCAN": -2.44, "RPBE": -2.51, "PBEsol": -2.43}, {"member": "Ru(0001), with a quarter layer of O in hcp hollows (2×2)", "note": "2p3/2 of Al in AlCl3, bonded to 3 Cl, and to O of the surface; counted from free AlCl3's Al bonded to 3 Cl; its sort is unchecked against measurements", "r²SCAN": -3.01, "RPBE": -3.03, "PBEsol": -2.94}, {"member": "Ir(111), with a quarter layer of O in fcc hollows (2×2)", "note": "2p3/2 of Al in AlCl3, bonded to 3 Cl, and to O of the surface; counted from free AlCl3's Al bonded to 3 Cl; its sort is unchecked against measurements", "r²SCAN": -2.84, "RPBE": -2.85, "PBEsol": -2.77}], "agreement": {"margin": 0.1, "all methods": {"on_each_member's_sign": {"agree": 3, "disagree": 0}, "on_each_pair's_order": {"agree": 3, "disagree": 0}}, "RPBE against r²SCAN": {"on_each_member's_sign": {"agree": 3, "disagree": 0}, "on_each_pair's_order": {"agree": 3, "disagree": 0}, "mean_difference": -0.0333, "mean_absolute_difference_as_percent_of_the_mean_size": 1.2, "mean_absolute_difference_in_changes_between_members_as_percent_of_their_mean_size": 10.5}, "PBEsol against r²SCAN": {"on_each_member's_sign": {"agree": 3, "disagree": 0}, "on_each_pair's_order": {"agree": 3, "disagree": 0}, "mean_difference": 0.05, "mean_absolute_difference_as_percent_of_the_mean_size": 1.8, "mean_absolute_difference_in_changes_between_members_as_percent_of_their_mean_size": 10.5}}}, {"quantity": "Cl 2p3/2 binding energy from the Fermi level, in eV", "methods_and_checks": ["Plane-wave PAW DFT in VASP 6.6.1, as the difference of total energies with and without a core hole, corrected on a surface for the hole's periodic images. Each functional takes the same structure, which r²SCAN+rVV10 in our DFT code relaxed, mostly from a learned potential's proposal. Each element's binding energies are tied to one measured line, so the functionals' agreement on their size shows little, and it's their changes between members that test them. The runs have a frozen core, and on our test molecules r²SCAN's 2p shifts of Al, Si, P and S were on average 6 to 7% larger than all-electron PySCF's, by up to 0.6 eV, and some metals' were off by as large a share or more. A small shift whose initial- and final-state parts nearly cancel can be off by a larger one. A member with unlike atoms of an element gives the sort that its note names. Unless the quantity names an element, that atom can be of another element from one member to the next, as the one that binds comes first. Outside metals each face has its own zero, its vacuum level, so a change of binding energy between faces includes that of their potentials, and spectra wouldn't show it as it stands. Members can differ in their site and coverage, and their own records have the known errors."], "members": [{"member": "Mo(110), with half a layer of O in threefold hollows (2×1)", "note": "2p3/2 of Cl in AlCl3, bonded to Al, and to Mo of the surface; its sort is unchecked against measurements", "r²SCAN": 199.19, "RPBE": 199.2, "PBEsol": 199.18}, {"member": "Ru(0001), with a quarter layer of O in hcp hollows (2×2)", "note": "2p3/2 of Cl in AlCl3, bonded to Al, and to Ru of the surface; its sort is unchecked against measurements", "r²SCAN": 198.78, "RPBE": 198.82, "PBEsol": 198.8}, {"member": "Ir(111), with a quarter layer of O in fcc hollows (2×2)", "note": "2p3/2 of Cl in AlCl3, bonded to Al, and to Ir of the surface; its sort is unchecked against measurements", "r²SCAN": 198.49, "RPBE": 198.57, "PBEsol": 198.57}], "agreement": {"margin": 0.1, "all methods": {"on_each_member's_sign": {"agree": 3, "disagree": 0}, "on_each_pair's_order": {"agree": 3, "disagree": 0}}, "RPBE against r²SCAN": {"on_each_member's_sign": {"agree": 3, "disagree": 0}, "on_each_pair's_order": {"agree": 3, "disagree": 0}, "mean_difference": 0.0433, "mean_absolute_difference_as_percent_of_the_mean_size": 0.0, "mean_absolute_difference_in_changes_between_members_as_percent_of_their_mean_size": 10.0}, "PBEsol against r²SCAN": {"on_each_member's_sign": {"agree": 3, "disagree": 0}, "on_each_pair's_order": {"agree": 3, "disagree": 0}, "mean_difference": 0.03, "mean_absolute_difference_as_percent_of_the_mean_size": 0.0, "mean_absolute_difference_in_changes_between_members_as_percent_of_their_mean_size": 12.9}}}, {"quantity": "shift from free AlCl3's Cl bonded to Al, in eV", "methods_and_checks": ["Plane-wave PAW DFT in VASP 6.6.1, as the difference of total energies with and without a core hole, corrected on a surface for the hole's periodic images. Each functional takes the same structure, which r²SCAN+rVV10 in our DFT code relaxed, mostly from a learned potential's proposal. Each element's binding energies are tied to one measured line, so the functionals' agreement on their size shows little, and it's their changes between members that test them. The runs have a frozen core, and on our test molecules r²SCAN's 2p shifts of Al, Si, P and S were on average 6 to 7% larger than all-electron PySCF's, by up to 0.6 eV, and some metals' were off by as large a share or more. A small shift whose initial- and final-state parts nearly cancel can be off by a larger one. A member with unlike atoms of an element gives the sort that its note names. Unless the quantity names an element, that atom can be of another element from one member to the next, as the one that binds comes first. Outside metals each face has its own zero, its vacuum level, so a change of binding energy between faces includes that of their potentials, and spectra wouldn't show it as it stands. Members can differ in their site and coverage, and their own records have the known errors."], "members": [{"member": "Mo(110), with half a layer of O in threefold hollows (2×1)", "note": "2p3/2 of Cl in AlCl3, bonded to Al, and to Mo of the surface; counted from free AlCl3's Cl bonded to Al; its sort is unchecked against measurements", "r²SCAN": -2.14, "RPBE": -2.24, "PBEsol": -2.1}, {"member": "Ru(0001), with a quarter layer of O in hcp hollows (2×2)", "note": "2p3/2 of Cl in AlCl3, bonded to Al, and to Ru of the surface; counted from free AlCl3's Cl bonded to Al; its sort is unchecked against measurements", "r²SCAN": -2.44, "RPBE": -2.5, "PBEsol": -2.34}, {"member": "Ir(111), with a quarter layer of O in fcc hollows (2×2)", "note": "2p3/2 of Cl in AlCl3, bonded to Al, and to Ir of the surface; counted from free AlCl3's Cl bonded to Al; its sort is unchecked against measurements", "r²SCAN": -2.23, "RPBE": -2.3, "PBEsol": -2.14}], "agreement": {"margin": 0.1, "all methods": {"on_each_member's_sign": {"agree": 3, "disagree": 0}, "on_each_pair's_order": {"agree": 2, "disagree": 0, "too_close_to_tell": 1}}, "RPBE against r²SCAN": {"on_each_member's_sign": {"agree": 3, "disagree": 0}, "on_each_pair's_order": {"agree": 2, "disagree": 0, "too_close_to_tell": 1}, "mean_difference": -0.0767, "mean_absolute_difference_as_percent_of_the_mean_size": 3.4, "mean_absolute_difference_in_changes_between_members_as_percent_of_their_mean_size": 13.3}, "PBEsol against r²SCAN": {"on_each_member's_sign": {"agree": 3, "disagree": 0}, "on_each_pair's_order": {"agree": 2, "disagree": 0, "too_close_to_tell": 1}, "mean_difference": 0.0767, "mean_absolute_difference_as_percent_of_the_mean_size": 3.4, "mean_absolute_difference_in_changes_between_members_as_percent_of_their_mean_size": 20.0}}}, {"quantity": "shift from the substrate's own line, of a surface atom that the species has changed, in eV", "methods_and_checks": ["Plane-wave PAW DFT in VASP 6.6.1, as the difference of total energies with and without a core hole, corrected on a surface for the hole's periodic images. Each functional takes the same structure, which r²SCAN+rVV10 in our DFT code relaxed, mostly from a learned potential's proposal. Each element's binding energies are tied to one measured line, so the functionals' agreement on their size shows little, and it's their changes between members that test them. The runs have a frozen core, and on our test molecules r²SCAN's 2p shifts of Al, Si, P and S were on average 6 to 7% larger than all-electron PySCF's, by up to 0.6 eV, and some metals' were off by as large a share or more. A small shift whose initial- and final-state parts nearly cancel can be off by a larger one. A member with unlike atoms of an element gives the sort that its note names. Unless the quantity names an element, that atom can be of another element from one member to the next, as the one that binds comes first. Outside metals each face has its own zero, its vacuum level, so a change of binding energy between faces includes that of their potentials, and spectra wouldn't show it as it stands. Members can differ in their site and coverage, and their own records have the known errors."], "members": [{"member": "Mo(110), with half a layer of O in threefold hollows (2×1)", "note": "3d5/2 of surface Mo bonded to O and 10 Mo, and to Cl of the species; its sort is unchecked against measurements", "r²SCAN": 0.02, "RPBE": 0.0, "PBEsol": 0.01}, {"member": "Ru(0001), with a quarter layer of O in hcp hollows (2×2)", "note": "3d5/2 of surface Ru bonded to 9 Ru, and to Cl of the species; its sort is unchecked against measurements", "r²SCAN": -0.34, "RPBE": -0.31, "PBEsol": -0.28}, {"member": "Ir(111), with a quarter layer of O in fcc hollows (2×2)", "note": "4f7/2 of surface Ir bonded to 9 Ir, and to Cl of the species; its sort is unchecked against measurements", "r²SCAN": -0.37, "RPBE": -0.37, "PBEsol": -0.35}], "agreement": {"margin": 0.1, "all methods": {"on_each_member's_sign": {"agree": 2, "disagree": 0, "too_close_to_tell": 1}, "on_each_pair's_order": {"agree": 2, "disagree": 0, "too_close_to_tell": 1}}, "RPBE against r²SCAN": {"on_each_member's_sign": {"agree": 2, "disagree": 0, "too_close_to_tell": 1}, "on_each_pair's_order": {"agree": 2, "disagree": 0, "too_close_to_tell": 1}, "mean_difference": 0.00333, "mean_absolute_difference_as_percent_of_the_mean_size": 6.8, "mean_absolute_difference_in_changes_between_members_as_percent_of_their_mean_size": 12.8}, "PBEsol against r²SCAN": {"on_each_member's_sign": {"agree": 2, "disagree": 0, "too_close_to_tell": 1}, "on_each_pair's_order": {"agree": 2, "disagree": 0, "too_close_to_tell": 1}, "mean_difference": 0.0233, "mean_absolute_difference_as_percent_of_the_mean_size": 12.3, "mean_absolute_difference_in_changes_between_members_as_percent_of_their_mean_size": 17.9}}}]}